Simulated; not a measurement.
{"formula": "Ag8BSe6", "space_group": "Pmn2_1", "property": "band gap", "method": {"name": "HSE06, without phonons or spin–orbit coupling", "program": "dft", "known_error": "In our tests HSE06 closed several narrow gaps, of up to 0.3 eV, and an optical one of 0.75 eV. A zero can also be false where the real crystal has a lower symmetry."}, "notes": ["The calculation keeps the crystal's symmetry, so it could miss a gap that needs orbitals or charges to order, or atoms to pair."], "structure": {"cell": {"a": 7.765, "b": 7.625, "c": 10.59}, "sites": [["Ag", "2a", 0, 0.138, 0], ["Ag", "2a", 0, 0.2236, 0.4513], ["Ag", "4b", 0.1969, 0.5932, 0.8315], ["Ag", "4b", 0.1992, 0.6432, 0.127], ["Ag", "4b", 0.2028, 0.0351, 0.2336], ["B", "2a", 0, 0.7473, 0.4863], ["Se", "2a", 0, 0.3179, 0.2124], ["Se", "2a", 0, 0.5241, 0.6006], ["Se", "2a", 0, 0.797, 0.9665], ["Se", "2a", 0, 0.9624, 0.6044], ["Se", "4b", 0.2207, 0.7496, 0.3762]], "relaxed_in": "r²SCAN", "starting_structure": "a guess, made by putting other elements into another crystal's structure, and relaxing or resizing it with learned potentials"}, "values": {"band_gap_eV": 0.0}, "ground_state": {"method": "r²SCAN", "program": "dft", "energy_above_hull_meV_per_atom": 0, "band_gap_eV": 0.0, "magnetic_order": "none"}, "notes_on_the_results": {"notes": ["The remaining notes are on the crystal's structure and ground state.", "The ground state's Fermi level lies about 0.3 eV below a gap of about 0.4 eV, with 2 holes between them for every 30 atoms."]}, "run_times": {"this_property": ["HSE06 single point with band energies (30 atoms, 24 k-points, bands at 9 k-points): 1.9 min on 32 vCPUs (AMD EPYC).", "HSE06 single point (30 atoms, 24 k-points): 72 s on 32 vCPUs (AMD EPYC).", "Together these used 1.7 vCPU-hours."]}}